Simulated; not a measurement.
{"formula": "InAlSb2", "space_group": "I-42d", "property": "core-level shift in X-ray photoemission", "of": {"line": "Sb 3d", "reference": "antimony, in space group 166"}, "method": {"name": "r²SCAN without spin–orbit coupling, with a core electron taken out of one atom in a supercell of 64 atoms, and the valence electrons relaxed (ΔSCF). Our own script subtracts the reference crystal's result", "program": "VASP 6.6.1, with our DFT code and pydefect 0.10.1 for a charged supercell's images", "known_error": "In our tests on 31 lines of mostly covalent crystals with a gap and no oxygen or halogen, it missed the measured shifts by 0.3 eV on average, usually too high, and by about 0.9 in diamond, AlN and ZnS, while in ionic oxides most shifts were about 1 eV too high."}, "notes": ["The hole leaves the supercell charged. The screening part includes a correction of +0.14 eV for its periodic images, with the electrons' permittivity of 11.8 to 12.0 that our DFT code gives in r²SCAN.", "Counted from the valence band's top, as the known error's measurements of such crystals are too, a shift tells as much of that top as of the atom's charge. Counted from the Fermi level, as most spectra are, the line would lie higher by up to that top's real distance from the conduction band. The top is r²SCAN's, whose error differs between kinds of state, so a small shift between two crystals with unlike tops may be the functional's.", "If the valence band's top is mainly of the p states of Sb, spin–orbit coupling would raise it, and the shift with it, by tenths of an eV.", "A positive shift is a higher binding energy than the reference's. The initial-state part is from the level's depth in the ground state, and the screening part is positive where the hole is screened less well than in the reference. Satellites, vibrations and surfaces are left out.", "The level's depth is from the crystal's own cell, and the screening part from two runs of the supercell with the same settings, with the hole and without. There the hole's atom is a species of its own, and the others may have softer PAW files.", "The reference was calculated at its measured structure.", "The remaining notes are on the crystal's structure and ground state.", "Without spin–orbit coupling, a narrow gap in r²SCAN+rVV10 of a compound of Sb, Te, Hg or Tl can be too wide as well as too narrow.", "With spin–orbit coupling a gap in r²SCAN+rVV10 is usually too narrow, so it needn't be nearer the real one than the gap without."], "structure": {"cell": {"a": 6.335, "c": 12.634}, "sites": [["In", "4a", 0, 0, 0], ["Al", "4b", 0, 0, 0.5], ["Sb", "8d", 0.271, 0.25, 0.125]], "relaxed_in": "r²SCAN+rVV10", "starting_structure": "a calculated one from the Alexandria database"}, "values": {"binding_energy_from_the_valence_band_top_eV": 527.42, "binding_energy_shift_eV": -0.78, "initial_state_part_eV": -1.22, "screening_part_eV": 0.44, "counted_from": "the valence band's top", "reference_counted_from": "the Fermi level"}, "ground_state": {"method": "r²SCAN+rVV10", "program": "our DFT code", "energy_above_hull_meV_per_atom": 0, "magnetic_order": "none"}, "run_times": {"this_property": ["Our DFT code, r²SCAN DFPT permittivity and Born charges with their ground state (8 atoms, 147 k-points, 8×8×8 k-mesh for the density and further k-points of its own for the field's response): 43 s on 16 vCPUs (AMD EPYC).", "pydefect, image-charge correction: 3 s on 4 vCPUs (Intel Xeon).", "Its runs, timed or not, include those on its reference."]}}